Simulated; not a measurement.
{"formula": "LiCuF4", "space_group": "P2_1/c", "property": "lattice thermal conductivity", "of": {"temperature_K": 600}, "method": {"name": "the phonons' Boltzmann equation with three-phonon, four-phonon and isotope scattering, and wave-like tunnelling between branches, on forces from r²SCAN", "program": "The DFT code, phono3py 4.13 and FourPhonon 1.3, with our own scripts for the force constants", "known_error": "In our tests near 300 K, some in PBEsol, crystals that were too anharmonic for this method or had imaginary modes came out at 0.3 to 4 times the measured value."}, "notes": ["The crystal is taken as perfectly ordered, and any mixing of its elements on one kind of site, as in a solid solution, would usually lower the conductivity, and greatly if their masses differ widely.", "An element's sites are numbered in the order in which the structure lists them.", "Wavevectors q are in the reciprocal axes of the conventional cell.", "The remaining notes are on the crystal's structure and ground state.", "In our tests on oxides and fluorides of Cu or Ag that is beyond divalent, the gap in r²SCAN was typically 45 to 65% narrower than HSE06's, which may itself be too wide."], "caution": "Some of these results are doubtful; see the notes after them.", "values": {"conductivity_W_per_m_K": null}, "structure": {"cell": {"a": 5.562, "b": 4.719, "c": 5.785, "beta": 119.79}, "sites": [["Li", "2a", 0, 0, 0], ["Cu", "2d", 0.5, 0, 0.5], ["F", "4e", 0.1835, 0.1906, 0.3619], ["F", "4e", 0.3458, 0.7085, 0.7063]], "relaxed_in": "r²SCAN", "starting_structure": "a calculated one from the Materials Project"}, "ground_state": {"method": "r²SCAN", "program": "dft", "energy_above_hull_meV_per_atom": 56, "magnetic_order": "none"}, "notes_on_the_results": {"notes": ["The conductivity isn't settled, since at 600 K the calculated widths of its phonons are on average 50.9% of their frequencies, counting none as over 100%, and we trust this perturbation theory only up to 8%. Without four-phonon scattering, whose calculated rates are unsure once they are so high, the mean width would be 13.1%. The fitted force constants give no imaginary phonon.", "The solution itself came to 0.66 W/(m K), as a mean over directions. That and the figures below may be far off, and count as no values. In our tests, crystals that were too anharmonic mostly came out at 0.4 to 0.9 times their measured conductivities, but CuI at 4 times. The force constants were fitted to the forces in 118 randomly displaced supercells, with Born charges found by perturbation theory with r²SCAN.", "By direction, the solution came to 0.61 W/(m K) along a, 0.54 along b and 0.61 along c, and its principal values are 0.50, 0.54 and 0.94. The lowest lies 30° from a.", "The heat capacity is 3.56 MJ/(m³ K). In displacements as large as classical thermal motion's, the cubic forces are 28% of the harmonic ones. The strongest bonds set that figure, which says little of a loosely held atom. Over all the modes, most of which carry little heat, the phonons' widths are on average 50.9% of their frequencies, and would be 13.1% without four-phonon scattering. Four-phonon collisions make 45% of the scattering of those that carry the heat.", "Half of the heat is carried by phonons below 56 cm⁻¹, and nine tenths below 343, in a spectrum that reaches 678 and whose widest gap runs from 374 to 457. Half is carried by free paths of over 0.89 nm, in modes that hold 0.90% of the heat capacity. Half is carried by phonons that are faster than 2.5 km/s, and half by those that live longer than 0.32 ps. These medians follow whichever modes still carry the heat, so more scattering can raise them.", "By frequency, in steps of 100 cm⁻¹ from zero, the shares of the heat are 77, 5, 5, 4, 2 and 2%, with 5% above 600. By branch, counted from the lowest at each wavevector, the first 6 carry 29, 21, 25, 3, 1 and 0%, and the other 30 together 21%.", "These are the 8 modes with the largest shares of the heat on this mesh of 729 wavevectors, each with its number of equivalent wavevectors, its frequency, speed and lifetime, and their joint share: branch 3 at q = (1/9, 0, 0), ×2, 41 cm⁻¹, 5.3 km/s, 3.2 ps, 6.7%; branch 3 at q = (0, 0, 1/9), ×2, 39 cm⁻¹, 5.2 km/s, 1.9 ps, 3.9%; branch 3 at q = (0, 1/9, 1/9), ×4, 50 cm⁻¹, 4.6 km/s, 0.99 ps, 2.9%; branch 1 at q = (1/9, 1/9, −1/9), ×4, 16 cm⁻¹, 1.6 km/s, 8.1 ps, 2.7%; branch 1 at q = (1/9, 0, −1/9), ×2, 20 cm⁻¹, 2.8 km/s, 3.6 ps, 2.0%; branch 1 at q = (1/9, 1/9, 0), ×4, 24 cm⁻¹, 2.6 km/s, 2.2 ps, 2.0%; branch 2 at q = (0, 0, 1/9), ×2, 21 cm⁻¹, 2.9 km/s, 3.2 ps, 2.0%; branch 3 at q = (1/9, 1/9, 0), ×4, 48 cm⁻¹, 4.6 km/s, 0.59 ps, 1.7%. The modes nearest Γ also stand for the longer waves that the mesh misses, so their shares, and those of the lowest frequencies, depend on the mesh. The four-phonon rates are sampled at random, so the lifetime and share of a mode that is scattered mostly that way can be far off.", "It would be 64% higher without four-phonon scattering, the same with one isotope of each element, and the same by relaxation times. Tunnelling between modes gives 69% of it, or 0.46 W/(m K), which is left out of the shares of the heat above. Our own correction for the longest sound waves, which phono3py's mesh samples poorly, gives 4% of the conductivity. In grains of 100 nm, whose walls scatter every phonon, it is 0.65 W/(m K), or 98% as much. That includes 0.46 W/(m K) of tunnelling, which was calculated again with the walls' scattering added to the modes' widths. Of the heat in those grains, tunnelling aside, half is carried below 57 cm⁻¹ and nine tenths below 347, and the lowest three branches carry 74%. With tunnelling, the conductivity within such a grain is 0.60 W/(m K) along a, 0.54 along b and 0.60 along c. Tunnelling isn't calculated again for the mean values without four-phonon scattering and with one isotope of each element, but is held at 0.46 W/(m K).", "By the fitted force constants, the lowest optical mode at Γ is 75 cm⁻¹, with 100% of its kinetic energy on F (61% on F2 and 39% on F1); and the lowest mode of the waves that double the cell, at q = (1/2, 0, 0), is 62 cm⁻¹, moving the atoms mostly along c, with 50% of its kinetic energy on F (27% on F2 and 24% on F1) and 50% on Cu. A mode can be low because its atoms are heavy, so these shares needn't show which atom is held most loosely.", "At 600 K its phonons are strongly damped. Heat then also shifts their frequencies, which is left out, and can change the value by a third or more.", "A separate calculation of its harmonic spectrum, by frozen waves, found no imaginary mode at its own wavevectors.", "The remaining notes are on the crystal's structure and ground state.", "The crystal lies 56 meV per atom above another structure of this formula, one from the Materials Project in space group P2_1/c too but with its atoms arranged differently."]}, "run_times": {"this_property": ["Drawing of randomly displaced supercells: 2 s on 4 vCPUs (AMD EPYC).", "r²SCAN single point, 96 runs: from 5 s (60 atoms, 12 k-points) to 31 s (60 atoms, 16 k-points) on 16 vCPUs, summing to 22 min.", "r²SCAN single point, 26 runs (36 atoms): from 17 s to 39 s (both of those: 18 k-points) on 4 vCPUs (Intel Xeon), summing to 10 min.", "r²SCAN DFPT permittivity and Born charges with their ground state (12 atoms, 192 k-points, further k-points of its own for the field's response): 36 s on 16 vCPUs (Intel Xeon).", "phono3py and FourPhonon, phonon Boltzmann transport with three-phonon scattering and randomly sampled four-phonon processes, after a fit of force constants to given forces (12 atoms, 729 three-phonon q-points): 4.5 min on 16 vCPUs (AMD EPYC).", "Together these used 7.8 vCPU-hours."]}}